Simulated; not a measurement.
{"formula": "C22H36CuN6O12", "space_group": "P-1", "property": "effective masses", "method": {"name": "r²SCAN+rVV10 without spin–orbit coupling or phonons, as the bare bands' conductivity masses, averaged over each edge's carriers at 300 K", "program": "The DFT code and BoltzTraP2 26.3.1"}, "notes": ["A carrier's mass is the harmonic mean over directions.", "The distance to the next band is the least at one k-point, among the states within 0.1 eV of the edge.", "A density-of-states mass is that of one band with both spins which would hold as many carriers.", "The moments are held in their order, which a real crystal may have lost at 300 K. Another order, even of nearly the same energy, can halve or double a heavy mass.", "Values are capped at 50 mₑ. A heavier mass is only rough, and the interpolation's noise can make it far too light.", "Coordinates of k are in the reciprocal axes of the conventional cell.", "The remaining notes are on the crystal's structure and ground state.", "r²SCAN binds monovalent Cu in oxides too weakly against divalent Cu and the metal, by about 0.1 eV for each Cu atom in our test against measurement. So it makes Cu₂O unstable against CuO and Cu, though the real one is stable.", "Without a U, the gap in r²SCAN+rVV10 of a compound with moments on an open d shell can be several times too narrow.", "r²SCAN+rVV10 can choose the wrong magnetic order, or give one to a crystal that really has none."], "caution": "Some of these results are doubtful; see the notes after them.", "values": {"electron_mass_mₑ": 21, "electron_masses_by_direction_mₑ": {"along b": 8.0, "normal to the bc plane": "over 50", "normal to the ab plane": "over 50"}, "electron_density_of_states_mass_mₑ": 6.9, "effective_density_of_conduction_states_at_300_K_per_cm3": 4.5e+20, "conduction_bottom_at": "zone-boundary point k = (0, 0.5, 0)", "distance_to_the_next_conduction_band_of_its_spin_eV": 1.2, "distance_to_the_conduction_bottom_of_the_other_spin_eV": 1.25, "hole_mass_mₑ": "over 50", "hole_masses_by_direction_mₑ": {"at 25° from b": "over 50", "at 19° from the normal to the ab plane": "over 50", "at 13° from a": "over 50"}, "hole_density_of_states_mass_mₑ": 12, "effective_density_of_valence_states_at_300_K_per_cm3": 1e+21, "valence_top_at": "zone-boundary point k = (0, 0, 0.5)", "distance_to_the_next_valence_band_of_its_spin_eV": 0.3, "distance_to_the_valence_top_of_the_other_spin_eV": 0.28}, "structure": {"cell": {"a": 7.059, "b": 9.129, "c": 11.025, "alpha": 73.96, "beta": 84.89, "gamma": 68.4}, "sites": [["N", "2i", 0.1301, 0.7613, 0.0323], ["N", "2i", 0.3053, 0.4994, 0.0981], ["N", "2i", 0.3805, 0.0161, 0.6285], ["H", "2i", 0.0019, 0.6581, 0.3298], ["H", "2i", 0.0723, 0.5916, 0.77], ["H", "2i", 0.063, 0.0876, 0.6216], ["H", "2i", 0.0994, 0.5666, 0.5531], ["H", "2i", 0.1842, 0.107, 0.4721], ["H", "2i", 0.2069, 0.7156, 0.4847], ["H", "2i", 0.201, 0.9107, 0.5713], ["H", "2i", 0.1903, 0.4638, 0.3539], ["H", "2i", 0.2544, 0.7883, 0.2424], ["H", "2i", 0.299, 0.1061, 0.9452], ["H", "2i", 0.3208, 0.2451, 0.6624], ["H", "2i", 0.36, 0.5073, 0.5185], ["H", "2i", 0.3808, 0.9165, 0.9594], ["H", "2i", 0.4022, 0.3894, 0.1581], ["H", "2i", 0.4266, 0.2233, 0.5123], ["H", "2i", 0.3848, 0.1157, 0.2454], ["H", "2i", 0.4521, 0.594, 0.2718], ["H", "2i", 0.419, 0.8747, 0.3488], ["Cu", "1a", 0, 0, 0], ["C", "2i", 0.0015, 0.79, 0.8251], ["C", "2i", 0.1203, 0.6885, 0.9407], ["C", "2i", 0.1628, 0.5898, 0.3543], ["C", "2i", 0.1962, 0.0318, 0.5691], ["C", "2i", 0.2099, 0.5953, 0.4845], ["C", "2i", 0.2301, 0.5227, 0.9818], ["C", "2i", 0.2438, 0.6438, 0.1267], ["C", "2i", 0.2649, 0.3865, 0.9245], ["C", "2i", 0.2894, 0.6594, 0.2499], ["C", "2i", 0.4288, 0.1615, 0.6126], ["C", "2i", 0.4857, 0.8782, 0.7109], ["O", "2i", 0.013, 0.2825, 0.2589], ["O", "2i", 0.0842, 0.062, 0.1892], ["O", "2i", 0.187, 0.4209, 0.8168], ["O", "2i", 0.2651, 0.0171, 0.9276], ["O", "2i", 0.3666, 0.2443, 0.9878], ["O", "2i", 0.4458, 0.7512, 0.7368]], "relaxed_in": "r²SCAN+rVV10", "starting_structure": "a measured one from the Crystallography Open Database"}, "ground_state": {"method": "r²SCAN+rVV10", "program": "dft", "energy_above_hull_meV_per_atom": 136, "magnetic_order": "ferromagnetic", "kind_of_order_is_decided_in_this_method": false}, "notes_on_the_results": {"notes": ["Electrons, whose edge lies at the zone-boundary point k = (0, 0.5, 0): 8.02 mₑ along b, 68 normal to the bc plane and 8400 normal to the ab plane, with a harmonic mean of 21.5. Their density-of-states mass, that of one band with both spins which would hold as many carriers as all their valleys do, is 6.89 mₑ. At the edge's own wavevector, the next band of its spin lies 1.37 eV higher. Among the states within 0.1 eV of the edge, that vertical distance falls to about 1.20 eV. The other spin's edge lies about 1.25 eV higher.", "Holes, whose edge lies at the zone-boundary point k = (0, 0, 0.5): 130 mₑ at 25° from b, 290 at 19° from the normal to the ab plane and 570 at 13° from a, with a harmonic mean of 240. Their density-of-states mass, that of one band with both spins which would hold as many carriers as all their valleys do, is 11.8 mₑ. At the edge's own wavevector, the next band of its spin lies 0.47 eV lower. Among the states within 0.1 eV of the edge, that vertical distance falls to about 0.30 eV. The other spin's edge lies about 0.28 eV lower.", "HSE06 puts the valence top at zone-boundary point k = (0.5, 0.5, 0.5), so the holes' masses may differ from these.", "The gap of these bands, 1.79 eV, is well under HSE06's, 3.79, but HSE06 can overstate the gaps of such compounds, so either may be the nearer.", "The remaining notes are on the crystal's structure and ground state.", "Its volume ends 7% smaller than in the measured structure from which it began. The calculation leaves out thermal and zero-point expansion.", "The magnetic order is undecided, since the lowest states are too close to rank with confidence. The spins lie 7.1 Å or more apart and hardly couple, so they would be paramagnetic at all but the lowest temperatures."], "on_the_method": {"known_error": "We have no test on magnets or on crystals of molecules or on bands as narrow as its electrons' and holes', whose masses depend strongly on the functional, and whose real carriers often hop as small polarons."}}, "run_times": {"this_property": ["r²SCAN+rVV10 single point with band energies, 4 runs (77 atoms, 72 k-points, spin-polarised): from 2.0 min (bands at 40 k-points) to 4.8 min (bands at 55 k-points) on 16 vCPUs (Intel Xeon), summing to 15 min.", "BoltzTraP2, band interpolation and Boltzmann transport (77 atoms, 8 bands, 55 irreducible k-points): 4 s on 4 vCPUs (AMD EPYC).", "Together these used 4.0 vCPU-hours."]}}